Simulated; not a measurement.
{"formula": "Rb2Hg3Se4", "space_group": "Ibam", "property": "electronic permittivity and Born charges", "method": {"name": "HSE06 perturbation theory, with the ions held, on the structure from r²SCAN+rVV10", "program": "dft", "known_error": "In our tests of HSE06 on 19 crystals without moments, the electronic permittivity was typically 2% from the measured one, and at worst 35% too low."}, "notes": ["The indices and the reflectance, at normal incidence, hold well below the gap and above the vibrations, and the polarisability is by Clausius and Mossotti's relation. A single permittivity is a mean over directions, and the single index and the reflectance follow from the mean electronic permittivity. The principal indices are listed lowest first, and the birefringence is their spread.", "Tensors have x along a and y in the plane of a and b, and a Born tensor is that of the atom at its site's listed position, with a row for each direction of the field. An element's sites are numbered in the structure's order.", "The structure's stability wasn't tested in HSE06.", "The values leave out spin–orbit coupling.", "The remaining notes are on the crystal's structure and ground state.", "The gap in r²SCAN+rVV10 is typically 20 to 30% too narrow, by our tests."], "caution": "Some of these results are doubtful; see the notes after them.", "values": {"electronic_permittivity": 5.44, "refractive_index": 2.33, "principal_refractive_indices": [2.239, 2.295, 2.455], "birefringence": 0.215, "reflectance_below_the_gap": 0.16, "electronic_polarisability_Å3_per_formula_unit": 38.8, "electronic_permittivity_tensor": [[6.03, 0, 0], [0, 5.27, 0], [0, 0, 5.01]], "born_charges_e": [{"site": "Rb", "mean": 1.44, "tensor": [[1.29, 0.01, 0], [-0.02, 1.27, 0], [0, 0, 1.75]]}, {"site": "Hg1", "mean": 2.27, "tensor": [[2.72, 0, 0], [0, 2.69, 0], [0, 0, 1.41]]}, {"site": "Hg2", "mean": 1.56, "tensor": [[2.17, 0, 0.96], [0, 1.68, 0], [0.58, 0, 0.85]]}, {"site": "Se", "mean": -2.07, "tensor": [[-2.41, -0.23, 0.01], [-0.31, -2.14, -0.01], [-0.1, 0.08, -1.65]]}]}, "structure": {"cell": {"a": 6.424, "b": 11.704, "c": 14.492}, "sites": [["Rb", "8j", 0.2294, 0.3804, 0], ["Hg", "4a", 0, 0, 0.25], ["Hg", "8g", 0, 0.3391, 0.25], ["Se", "16k", 0.2236, 0.1315, 0.133]], "relaxed_in": "r²SCAN+rVV10", "starting_structure": "a calculated one from the Materials Project"}, "ground_state": {"method": "r²SCAN+rVV10", "program": "dft", "energy_above_hull_meV_per_atom": 0, "magnetic_order": "none"}, "notes_on_the_results": {"notes": ["Those differ slightly, which adds to the error of any difference between the runs, and can by itself fail a check.", "The field's k-mesh was a little too coarse. So HSE06's response is corrected by two thirds of the change that r²SCAN shows from that mesh to a converged one, since HSE06's electronic permittivity changed by about that share in our tests. Uncorrected, the mean electronic permittivity is 5.33."]}, "run_times": {"this_property": ["HSE06 single point (18 atoms, 16 k-points): 29 s on 16 vCPUs (AMD EPYC).", "HSE06 DFPT permittivity and Born charges with their ground state (18 atoms, 16 k-points): 30 min on 32 vCPUs (AMD EPYC).", "r²SCAN DFPT permittivity and Born charges with their ground state (18 atoms, 16 k-points): 2.7 min on 16 vCPUs (AMD EPYC).", "r²SCAN DFPT permittivity and Born charges with their ground state (18 atoms, 45 k-points, further k-points of its own for the field's response): 2.2 min on 16 vCPUs (AMD EPYC).", "Together these used 18 vCPU-hours."]}}